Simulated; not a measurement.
{"formula": "VCo2Cu", "space_group": "Fm-3m", "property": "optical response and colour of a metal", "method": {"name": "r²SCAN", "program": "dft", "known_error": "In our tests on 21 metals, its reflectance near 633 nm missed the measured one by 4 percentage points in the median, but by 19 to 28 in copper, TiN and AuAl₂, and in an earlier test by 38 in VN."}, "notes": ["The spectrum is that of independent particles, without local fields or spin–orbit coupling. The free electrons' damping isn't calculated, but taken as 0.1 eV. The transitions between bands are smeared by 0.1 eV, and their lifetimes, which would smooth peaks and dips, are left out.", "A reflectance is a flat surface's at normal incidence, and the colour is that of its mirror reflection in daylight. They and ε are means over polarisations. The film is free-standing and has that mean ε, and the sunlight is AM1.5G. The sphere is far smaller than the wavelength, and a value for a range is a mean over photon energy.", "The lowest plasmon is taken as the first energy at which ε₁ rises through zero with an ε₂ under 2, or under 5 if that zero is sharp. The strongest peak of energy loss can lie far higher.", "The remaining notes are on the crystal's structure and ground state.", "r²SCAN puts the magnetic metals Cr, Fe and Co too low in energy beside many of their compounds, so one that has been made can seem unstable, most of all where that element is among its competing phases.", "r²SCAN can give a metal moments that are too large, or that the real one lacks, and can choose the wrong order."], "caution": "Some of these results are doubtful; see the notes after them.", "structure": {"cell": {"a": 5.671}, "sites": [["V", "4a", 0, 0, 0], ["Co", "8c", 0.25, 0.25, 0.25], ["Cu", "4b", 0.5, 0.5, 0.5]], "relaxed_in": "r²SCAN", "starting_structure": "a calculated one from the Alexandria database"}, "values": {"unscreened_plasma_energy_of_free_electrons_eV": 3.45, "polarisation_of_plasmon_and_onset": "in the direction in which the crystal conducts best", "lowest_plasmon_eV": 6.83, "interband_onset_eV": null, "reflectance_percent": {"450 nm": 71, "550 nm": 64, "633 nm": 59, "650 nm": 59}, "permittivity_at_633_nm": {"ε1": 14, "ε2": 38}, "interband_ε2": {"0.5 eV": 41, "0.75 eV": 37, "1 eV": 41, "1.25 eV": 35, "1.5 eV": 34, "2 eV": 39, "3 eV": 18, "5 eV": 7.2}, "colour_CIELAB": {"L*": 84, "a*": -1, "b*": -6, "C*": 6}, "sunlight_absorbed_by_an_opaque_piece_percent": 38, "daylight_through_a_10_nm_film_percent": 9, "width_of_hyperbolic_range_eV": null, "absorption_of_a_small_sphere_in_water_um2_per_um3": {"400 to 700 nm": 7.7, "700 to 1350 nm": 3.4}, "mean_interband_ε2_from_800_to_2500_nm": 37}, "ground_state": {"method": "r²SCAN", "program": "dft", "energy_above_hull_meV_per_atom": 60, "magnetic_order": "antiferromagnetic"}, "notes_on_the_results": {"notes": ["The free electrons' plasma energy is 3.45 eV (3.9 along a, 3.9 along b and 2.3 along c). The plasmon is given for light polarised in the direction in which the crystal conducts best. That polarisation's ε₁ first rises through zero at 0.71 eV, but with an ε₂ of 46 that is too damped to count as a plasmon. The lowest zero that is sharp, or has little loss, is the plasmon at 6.83 eV.", "Up to 8 eV, the mean ε₂ of the transitions between bands has local peaks of 42 at 2.4 eV and 5.0 at 7.1 eV. For light polarised in the direction in which the crystal conducts best, the ε₂ of the transitions between bands is already over 1 at 0.3 eV, the lowest energy that is looked at, so no onset is given. A clear window, in which it stays under 1 just above the plasmon, is looked for only where the plasmon lies under 5 eV.", "At 633 nm, depending on the polarisation, the reflectance runs from 57 to 64%, a contrast of 7 points.", "The absorption of a small sphere of it in water has no strong, clear peak between 0.5 and 5 eV, but rises to 71 μm² per μm³ by 5 eV. The sphere's plasmon needs ε₁ near −3.5 and a small ε₂.", "From 2.12 eV to 2.43 eV, ε₁ is negative for one polarisation and positive for another, and that is the widest of several such stretches. But to count as hyperbolic it has to be larger in size than ε₂ in both, and no such range is 0.05 eV wide. Within that stretch it comes nearest at 2.23 eV, where ε is −9.2 + 47i along c and 7.6 + 38i along b.", "r²SCAN puts the filled d bands of Cu too high, so any transitions from them begin too low, in a true metal by some tenths of an eV. These are the figures of the magnetic order that is given, and can change much with that order. The plasma energy and colour can be far off if the moments are false. Its magnetic order, with its orbitals, has less symmetry than the structure, and so adds to any difference between polarisations. Domains, or warmth, would average that part out.", "The order of its spins splits polarisations that the structure makes alike, so its contrast between polarisations and any hyperbolic range may owe something to that order, and aren't given as values.", "The remaining notes are on the crystal's structure and ground state.", "In its magnetic order, a distortion strains the crystal by up to 2.6%, which is averaged out in the structure that is given."]}, "run_times": {"this_property": ["r²SCAN single point with independent-particle optics (8 atoms, 972 k-points, 486-point k-mesh for the optics, 129 bands, k·p interpolation between the k-points, spin-polarised): 2.6 min on 4 vCPUs (AMD EPYC)."]}}